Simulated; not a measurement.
{"reaction": "VOBr3 → VOBr2 + Br", "what": "Loss of Br from tribromooxovanadium as a radical, in the gas", "about": "Each species is calculated as one uncharged molecule in vacuum, in its lowest form found, whatever its form in a real solid, liquid or vapour. Molecules are chosen to fill series, and some have never been made.", "series": ["Loss of Br from MOBr3 as a radical, in the gas", "Loss of X from V(O)X3 as a radical, in the gas"], "method": {"program": "The DFT code, in Gaussian basis sets, with all electrons and scalar relativity (X2C).", "structures": "Shapes, conformers and spins were searched with the learned potential OrbMol-v2. The lowest few of each spin were then relaxed in PBE0-D3(BJ), which also gave the harmonic vibrations. That used x2c-TZVPPall on C and H, and the energies' basis on other atoms.", "energies": "Single points on those structures, each with a search for lower electronic states, in x2c-TZVPPall (quadruple zeta from K on) with added diffuse functions, and with no counterpoise correction. Open shells are unrestricted, and so is a singlet where that lowers it. Each species has the spin that is lowest in ωB97M-V, which is the main method. ωB97M(2) is a double hybrid. Its second-order term can fail badly for a partly filled d shell, above all in the first row.", "CCSD(T)": "On restricted Hartree–Fock orbitals, in x2c-TZVPPall, plus MP2's change on going to x2c-QZVPPall with added diffuse functions. Hf to Hg instead have cc-pwCVTZ-PP and cc-pwCVQZ-PP, with core potentials. The valence is correlated, with any shells just under it, and the rest is frozen. It isn't extrapolated to a complete basis.", "thermal_terms": "An ideal gas at 1 bar, of rigid rotors with PBE0-D3(BJ)'s unscaled harmonic vibrations. The entropy of modes under about 100 cm⁻¹ is damped by Grimme's formula. Only one conformer counts, so entropies and free energies of floppy molecules are rough. All the methods share these terms, and the spin–orbit shift.", "charges_and_bond_orders": "Intrinsic charges and spin populations come from the DFT code's own form of intrinsic atomic orbitals, and bond orders are Wiberg–Mayer indices in similar orbitals.", "spin_orbit_coupling": "Only degenerate radicals' first-order lowering is counted, from their PBE0 orbitals, or for a free atom from the DFT code's built-in PBE atom."}, "check_against_measurements": "On 30 measured transition metals' bond enthalpies (nearly all to F, Cl or methyl, and none of them to Zr or Hf), ωB97M-V is off by a mean of 18 kJ/mol (4.8%), and passes the marks that were set beforehand. Its changes between like molecules are 23% off, and 47 of the 49 clear ones have the right sign. The other methods' mean errors are PBE0-D3(BJ) 3.7%, r²SCAN-D4 6.2%, ωB97M(2) 5.3%, CCSD(T) 3.8% on 25. CCSD(T)'s leaves out 1 case with a free Cu atom or opposed spins, withheld by a rule made after this check showed that such values can be far off.", "check_of_the_search": "Of 139 random reactions that were searched again, with 2.5 times the effort and other random starts, 0 of 263 species and 2 of 32 saddles came out over 4 kJ/mol lower. The largest fall in a barrier was 41 kJ/mol (13%). The reaction enthalpies moved by a mean of 0.1 kJ/mol (0.04%). That leaves out 1 whose repeat hadn't ended.", "doubts": ["Some of these results are doubtful; see the notes after them."], "products_less_reactants": {"enthalpy_at_298_K_kJ_per_mol": {"ωB97M-V": 219.9, "PBE0-D3(BJ)": 250.8, "r²SCAN-D4": 295.2, "ωB97M(2)": 298.3, "CCSD(T)": 261.6}, "agreement": "The 5 values agree on its sign. They span 78 kJ/mol, or 36% of ωB97M-V's.", "its_parts_kJ_per_mol": {"ωB97M-V electronic energy": 237.8, "spin–orbit shift": -15.4, "PBE0-D3(BJ) zero-point energy": -4.9, "heating to 298 K": 2.5}, "PBE0-D3(BJ)_entropy_at_298_K_J_per_mol_K": 150, "ωB97M-V_Gibbs_energy_at_1_bar_kJ_per_mol": {"298 K": 175, "500 K": 145, "700 K": 115}, "D3(BJ)_dispersion's_part_of_PBE0's_value_kJ_per_mol": 9.6}, "the_broken_bond_in_PBE0-D3(BJ)": {"ligand": "Br", "distances_Å": {"V–Br": 2.276}, "bond_order": 1.02, "relaxed_force_constant_N_per_m": 233, "ligand's_intrinsic_charge_e": -0.26, "ligand's_Bader_charge_e": -0.42, "electronic_energy_to_part_the_unrelaxed_fragments_kJ_per_mol": 290, "their_relaxation_afterwards_kJ_per_mol": {"the rest": -22, "the ligand": 0}}, "ceilings_on_the_rate": {"method": "A rough ceiling, as no path was searched: the equilibrium constant, times the rate at which the two products would rejoin if every collision of hard spheres 5 Å across did so, and at most kT/h. A barrier to rejoining, a change of spin or the need to line up makes the real rate lower, perhaps by powers of ten. It's the forward rate alone, in the high-pressure limit, so a small molecule at a reactor's pressure can be far slower, and a surface far faster. The rates aren't checked against measurements, and an error of 10 kJ/mol changes one 8-fold at 300 °C. The methods share their entropies, whose error can be tenfold too, and isn't in the spread.", "200 °C": {"log10_of_the_rate_per_s": {"ωB97M-V": -6.7, "PBE0-D3(BJ)": -10.2, "r²SCAN-D4": -15.1, "ωB97M(2)": -15.4, "CCSD(T)": -11.4}, "spread_across_methods_in_powers_of_ten": 8.7, "in_ωB97M-V": {"set_by": "the products' parting", "ΔH_kJ_per_mol": 220, "log10_of_the_prefactor_of_exp(−ΔH/RT)_per_s": 17.5}}, "300 °C": {"log10_of_the_rate_per_s": {"ωB97M-V": -2.6, "PBE0-D3(BJ)": -5.4, "r²SCAN-D4": -9.4, "ωB97M(2)": -9.7, "CCSD(T)": -6.4}, "spread_across_methods_in_powers_of_ten": 7.1, "in_ωB97M-V": {"set_by": "the products' parting", "ΔH_kJ_per_mol": 219, "log10_of_the_prefactor_of_exp(−ΔH/RT)_per_s": 17.4}}, "400 °C": {"log10_of_the_rate_per_s": {"ωB97M-V": 0.4, "PBE0-D3(BJ)": -2.0, "r²SCAN-D4": -5.5, "ωB97M(2)": -5.7, "CCSD(T)": -2.9}, "spread_across_methods_in_powers_of_ten": 6.1, "in_ωB97M-V": {"set_by": "the products' parting", "ΔH_kJ_per_mol": 219, "log10_of_the_prefactor_of_exp(−ΔH/RT)_per_s": 17.4}}}, "species": [{"species": "VOBr3", "name": "tribromooxovanadium", "formula": "Br3OV", "spin": "singlet", "starts_relaxed": {"by the learned potential": 16, "by DFT, until clearly higher": 3}, "in_PBE0-D3(BJ)": {"bonds_to_the_centre": [{"ligand": "O", "count": 1, "distances_Å": {"V–O": 1.539}, "bond_order": 2.14, "relaxed_force_constant_N_per_m": 931, "ligand's_intrinsic_charge_e": -0.35}, {"ligand": "Br", "count": 3, "distances_Å": {"V–Br": 2.276}, "bond_order": 1.02, "relaxed_force_constant_N_per_m": 233, "ligand's_intrinsic_charge_e": -0.26}], "angles_degrees": {"Br–V–Br": [111], "Br–V–O": [108]}, "centre's_charge_e": {"intrinsic": 1.12, "Bader": 1.91}, "dipole_moment_D": 0.79, "highest_filled_level_eV": -8.81, "orbital_gap_eV": 4.54, "zero_point_energy_kJ_per_mol": 17.9, "entropy_at_298_K_J_per_mol_K": 373, "strongest_harmonic_infrared_bands_[cm⁻¹,km/mol]": [[222, 2], [283, 2], [420, 176], [1148, 146]], "atoms_Å": "V 0.000 0.000 0.000; O 0.179 1.093 1.068; Br -0.648 -1.914 1.047; Br -1.593 0.696 -1.469; Br 1.996 -0.293 -1.053"}}, {"species": "VOBr2", "name": "dibromooxovanadium", "formula": "Br2OV", "spin": "doublet", "⟨S²⟩_in_ωB97M-V": 0.763, "starts_relaxed": {"by the learned potential": 16, "by DFT, until clearly higher": 5}, "in_PBE0-D3(BJ)": {"bonds_to_the_centre": [{"ligand": "O", "count": 1, "distances_Å": {"V–O": 1.548}, "bond_order": 2.14, "relaxed_force_constant_N_per_m": 900, "ligand's_intrinsic_charge_e": -0.43}, {"ligand": "Br", "count": 2, "distances_Å": {"V–Br": 2.305}, "bond_order": 0.91, "relaxed_force_constant_N_per_m": 216, "ligand's_intrinsic_charge_e": -0.4}], "angles_degrees": {"Br–V–Br": [125], "Br–V–O": [117]}, "centre's_charge_e": {"intrinsic": 1.22, "Bader": 1.81}, "centre's_intrinsic_spin_population": 1.19, "dipole_moment_D": 0.52, "highest_filled_level_eV": -8.55, "orbital_gap_eV": 4.35, "zero_point_energy_kJ_per_mol": 13.0, "entropy_at_298_K_J_per_mol_K": 348, "strongest_harmonic_infrared_bands_[cm⁻¹,km/mol]": [[196, 1], [274, 10], [433, 112], [1129, 221]], "atoms_Å": "V 0.000 0.000 0.000; O -0.358 0.596 -1.383; Br -1.649 -0.012 1.610; Br 2.141 -0.805 0.285"}}, {"species": "Br", "name": "bromine atom", "formula": "Br", "smiles": "[Br]", "spin": "doublet", "⟨S²⟩_in_ωB97M-V": 0.752}], "notes_on_the_results": {"doubts": ["ωB97M-V's reaction energy is 42 kJ/mol below CCSD(T)'s 280 (both electronic), so the main value is unsure."]}, "run_times": ["search over shapes, conformers and spins, with the learned potential OrbMol-v2, 2 runs (4 to 5 atoms): 18 to 19 s each on 4 vCPUs (AMD EPYC).", "PBE0-D3(BJ) relaxations and vibrations, in the DFT code, 3 runs (1 to 5 atoms): 7 to 1,447 s each on 4 vCPUs (AMD EPYC, Intel Xeon).", "single points in four functionals, with PBE0's charges and bond orders, in the DFT code, 3 runs (1 to 5 atoms): 12 to 203 s each on 4 vCPUs (AMD EPYC, Intel Xeon).", "CCSD(T) in a triple-zeta basis, and MP2 in a quadruple-zeta one, in the DFT code (5 atoms): 80 s on 16 vCPUs (AMD EPYC).", "CCSD(T) in a triple-zeta basis, and MP2 in a quadruple-zeta one, in the DFT code (4 atoms): 446 s on 8 vCPUs (AMD EPYC).", "CCSD(T) in a triple-zeta basis, and MP2 in a quadruple-zeta one, in the DFT code (1 atoms): 4 s on 4 vCPUs (AMD EPYC).", "PBE0-D3(BJ) single points of the two unrelaxed fragments, in the DFT code (4 atoms): 22 s on 4 vCPUs (AMD EPYC)."]}